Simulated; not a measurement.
{"formula": "Tl3Ca2US6", "space_group": "C2/m", "property": "band gap", "method": {"name": "HSE06, without phonons or spin–orbit coupling", "program": "dft", "known_error": "We have no test on such magnets, and in our tests on four magnetic dioxides of actinides HSE06 missed the measured gap by 0.3 eV on average."}, "notes": ["Whether the gap is direct is judged in the zone of the magnetic cell, which is twice as large as the crystal's primitive cell and folds its bands.", "Spin–orbit coupling, which is left out, splits a partly filled f shell, and may change this gap markedly.", "The remaining notes are on the crystal's structure and ground state.", "A partly filled 5f shell has several states in r²SCAN, and a calculation can end in one that is up to 0.1 eV per atom above the lowest, with another gap and another ranking of the magnetic orders.", "The ground state's moments on uranium are the spins alone, without the orbital moments that spin–orbit coupling brings. The real moments on uranium, and their order, may be quite different, or they may vanish.", "r²SCAN puts the filled 5f levels of uranium too high and the empty ones too low, so the real gap may be much wider than r²SCAN's.", "r²SCAN+rVV10 can choose the wrong magnetic order, or give one to a crystal that really has none."], "structure": {"cell": {"a": 6.997, "b": 12.076, "c": 7.736, "beta": 107.25}, "sites": [["Tl", "2a", 0, 0, 0], ["Tl", "4g", 0, 0.3295, 0], ["Ca", "4h", 0, 0.166, 0.5], ["U", "2d", 0, 0.5, 0.5], ["S", "4i", 0.2585, 0, 0.7073], ["S", "8j", 0.2218, 0.3449, 0.6993]], "relaxed_in": "r²SCAN+rVV10", "starting_structure": "a calculated one from the Alexandria database"}, "values": {"band_gap_eV": 2.24, "gap_type": "indirect", "least_direct_gap_eV": 2.43, "band_gap_with_spin_orbit_eV": null}, "ground_state": {"method": "r²SCAN+rVV10", "program": "dft", "energy_above_hull_meV_per_atom": 0, "band_gap_eV": 1.45, "band_gap_with_spin_orbit_eV": 1.22, "magnetic_order": "antiferromagnetic"}, "notes_on_the_results": {"notes": ["HSE06 with spin–orbit coupling isn't set up here for magnets. The change that the coupling makes in r²SCAN+rVV10 would leave a gap of 2.01 eV, but what it does to this partly filled shell there needn't hold in HSE06."]}, "run_times": {"this_property": ["HSE06 single point with band energies (24 atoms, 12 k-points, bands at 6 k-points, spin-polarised): 29 min on 16 vCPUs (Intel Xeon).", "HSE06 single point with band energies (24 atoms, 12 k-points, bands at 6 k-points, spin-polarised): 10 min on 32 vCPUs (Intel Xeon).", "PBEsol+U single point, 2 runs (24 atoms, 9 k-points, spin-polarised): 23 to 51 s each on 4 vCPUs (Intel Xeon).", "PBEsol+U search for the lowest filling of the orbitals (24 atoms, 9 k-points, spin-polarised, light settings): 32 s on 4 vCPUs (Intel Xeon).", "Together these used 13 vCPU-hours."]}}